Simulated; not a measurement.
{"material": "amorphous Ge₄₀S₂₁Te₂₁Se₁₈", "family": "selector and phase-change alloys", "design": {"base": "Ge", "second": "Te", "second_percent": 21, "third": "S", "third_percent": 21, "fourth": "Se", "fourth_percent": 18}, "nominal_atomic_percent": {"Ge": 40.0, "S": 21.0, "Se": 18.0, "Te": 21.0}, "method": "A learned potential (a NEP) cooled 6 melts of about 100 atoms (starting temperature 1200 K) at 0.7 K/ps, under 0.3 GPa, and another, PET-MAD, annealed them. r²SCAN+rVV10 then relaxed each glass's atoms and volume at 0 K. The melts were cooled under a load, which was chosen to bring six trial glasses near their measured densities. So fast a quench leaves more disorder than a real glass has, and the composition may really crystallise or unmix. VASP then calculated the cells in r²SCAN+rVV10 at one k-point, without spin. A cell counts as relaxed if no force is over 0.15 eV/Å. A learned potential proposes how the ions follow a strain or a field, and directions in which it slides are pinned. That can leave one cell's modulus a fifth too high. The moduli are Voigt's averages, an upper bound. Neighbours are counted within 0.4 Å of the sum of their covalent radii but not across four-membered rings, and their means are over the atoms. The mean bond length averages each kind of bond's median. The formation energy is from the elements' crystals and molecules, whose runs had their own cutoff and k-meshes, with no correction. The electrons' responses are plain r²SCAN's. The spectrum is of independent electrons on a finer mesh, with the empty bands raised by HSE06's shift. Tauc's line is fitted where α is 100,000 to 400,000 per cm. The index is at 1550 nm, from that spectrum alone. The index leaves out the defects' absorption, below the Tauc gap or under 0.25 eV in r²SCAN. A nearly gapless cell's index can be a fifth from the others'.", "check_against_measurements": {"summary": "Against measurements on chalcogenide films and glasses, this method's mean error, and its root-mean-square error in a change, were: density 3% low and 4% (32 cases, and 1 with no value); Young's modulus 14% low and 20% (32 cases); index 7% high and 11% (18 cases); dielectric constant κ 4% high and 24% (8 cases, and 2 with no value); Tauc gap 22% low and 29% (27 cases). Over amorphous materials of all sorts, they were 1% high and 2% for 50 bond lengths, and 1% high and 13% for 53 coordination numbers. Between like materials the Tauc gap did no better than predicting no change. There were too few cases to judge dielectric constant κ. No formation energy or thermal conductivity was compared.", "properties": {"density": {"bar": "met", "least_change_taken_as_resolved": "10%"}, "Young's modulus": {"bar": "missed, with an error in a change of 20%, against a bar of 13% and 44% for predicting no change", "least_change_taken_as_resolved": "22%"}, "refractive index": {"bar": "missed, with an error in a change of 11%, against a bar of 3.5% and 22% for predicting no change", "least_change_taken_as_resolved": "13%"}, "mean bond length": {"bar": "missed, with an error in a change of 2.7% among films, against a bar of 2% and 22% for predicting no change", "least_change_taken_as_resolved": "4%"}, "mean coordination number": {"bar": "missed, with an error in a change of 13% (15% among films), against a bar of 10% and 69% for predicting no change", "least_change_taken_as_resolved": "17%"}}, "failed": {"Tauc gap, between like materials": "an error in a change of 29%, against a bar of 9% and 24% for predicting no change"}}, "remarks": ["Tauc's line is fitted to the cells' mean r²SCAN spectrum of independent electrons, raised by that much, where α is 100,000 to 400,000 cm⁻¹."], "density_g_per_cm3": {"mean": 4.492, "standard_error": 0.027, "cells": 6}, "youngs_modulus_gpa": {"mean": 25.302, "standard_error": 0.847, "cells": 6}, "refractive_index": {"mean": 3.263, "standard_error": 0.053, "cells": 4}, "static_dielectric_constant": {"mean": 16.22, "standard_error": 0.536, "cells": 4}, "tauc_gap_ev": {"mean": 0.937, "standard_error": 0.04, "cells": 4}, "mean_coordination": {"mean": 2.8, "standard_error": 0.019, "cells": 6}, "mean_bond_length_angstrom": {"mean": 2.456, "standard_error": 0.005, "cells": 6}, "formation_energy_ev_per_atom": {"mean": -0.117, "standard_error": 0.002, "cells": 6}, "reuss_lower_bound_on_youngs_modulus_gpa": 23.047, "neighbours": {"Ge": {"Ge": {"number": 0.458, "median_distance_angstrom": 2.511}, "S": {"number": 1.112, "median_distance_angstrom": 2.26}, "Se": {"number": 0.942, "median_distance_angstrom": 2.407}, "Te": {"number": 1.146, "median_distance_angstrom": 2.659}}, "S": {"Ge": {"number": 2.119, "median_distance_angstrom": 2.26}}, "Se": {"Ge": {"number": 2.093, "median_distance_angstrom": 2.407}, "Te": {"number": 0.046, "median_distance_angstrom": 2.561}}, "Te": {"Ge": {"number": 2.183, "median_distance_angstrom": 2.659}, "Se": {"number": 0.04, "median_distance_angstrom": 2.561}, "Te": {"number": 0.19, "median_distance_angstrom": 2.815}}}, "spectrum": {"note": "Near and below the gap it includes the defect states that so fast a quench leaves.", "photon_energy_ev": [0.4, 0.9, 1.4, 1.9, 2.4, 2.9, 3.4, 3.9], "epsilon_2": [0.0, 0.355, 2.863, 4.523, 6.593, 7.91, 8.727, 9.723]}, "notes_on_the_results": {"remarks": ["HSE06's highest filled and lowest empty levels at Γ, which may be a defect's, lie 1.10, 0.91, 1.36, 0.84 eV apart in the cells. It puts the six levels on each side of the gap 0.40 eV further apart, on average, than r²SCAN does.", "The cells' own indices are 3.174, 3.368, 3.167, 3.339, and those cells' mean density is 4.478 g/cm³."]}, "run_times": ["melt and quench on a learned NEP in LAMMPS, and an anneal on PET-MAD-S 1.6, 6 runs (100 atoms): 1,198 to 1,264 s each on 4 vCPUs (AMD EPYC).", "r²SCAN+rVV10 relaxation in VASP, 6 runs (100 atoms): 361 to 944 s each on 16 vCPUs (AMD EPYC, Intel Xeon).", "r²SCAN response to a field in VASP, 4 runs (100 atoms): 1,571 to 3,294 s each on 16 vCPUs (AMD EPYC, Intel Xeon).", "r²SCAN+rVV10 force constants in VASP, 4 runs (100 atoms): 514 to 706 s each on 16 vCPUs (AMD EPYC, Intel Xeon).", "r²SCAN+rVV10 elastic constants in VASP, 6 runs (100 atoms): 737 to 891 s each on 16 vCPUs (AMD EPYC, Intel Xeon).", "HSE06 levels in VASP, 4 runs (100 atoms): 145 to 241 s each on 16 vCPUs (AMD EPYC, Intel Xeon).", "r²SCAN optical spectrum in VASP, 4 runs (100 atoms): 427 to 840 s each on 16 vCPUs (AMD EPYC, Intel Xeon)."]}